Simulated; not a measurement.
{"what": "The passage of one Cr atom through monolayer 1H-WS₂ with one W vacancy.", "series": ["Metals through monolayer 1H-WS₂ with one W vacancy (the metal changes)", "Cr through openings in monolayer 1H-WS₂ (the opening changes)", "Cr through sheets with one metal vacancy (the sheet changes)"], "method": "Plane-wave PAW DFT in our DFT code, with a smooth cutoff about 480 eV, Gaussian smearing of 0.01 eV, a dipole correction and a search for lower electronic states at each minimum and top. Structures, and every value that names no other method, are from r²SCAN+rVV10 on Γ alone, at its own lattice constant. The values of HSE06+rVV10, rev-vdW-DF2, RPBE are single points at those structures, and not their own minima or saddles. HSE06's rVV10 has our DFT code's own fitted damping. RPBE has no dispersion. Each value under energies includes the change that r²SCAN+rVV10 gave on a Γ-centred 3×3 k-mesh. The periodic cell is neutral, with one guest, and the sheet free-standing, with no substrate, metal film or field. Energies are static, with no zero-point or thermal terms, and with collinear spin and no spin–orbit coupling.", "search": "The learned potential PET-MAD-S 1.6 proposed the structures: it dropped the atom on up to ten spots of each face (or of one, where they're alike) and put it at 16 random places in the sheet, all within 2.4 Å of the defect's middle. The minima and tops given here were then relaxed in r²SCAN+rVV10, with every atom free and the cell fixed, the tops by a climbing elastic band. The atom was also dropped into the widest channel in r²SCAN+rVV10 itself. The path is the lowest over all those hops, which may be joined through copies by symmetry. Hops that looked far lower than the highest weren't climbed. No path was tried on which the atom stays behind in place of one of the sheet's, so a lower route may exist.", "lab_check": "The barriers are unchecked, as we found no measured one for a metal's passage through a known opening. Against related measurements, mostly on supported sheets or bulk crystals, r²SCAN+rVV10 missed two of our marks. Taking a top under the free atom's energy plus 0.3 eV as passable, it gave 4 of 5 reported outcomes (3 of them inferred with DFT's help), but not the only one that was blocked, Au at bilayer silica. For K on graphene it gave a binding 46% (0.46 eV) stronger, and a height just over 7% lower, than those on graphite, against marks of 25% and 7%. It met our marks on 6 bond lengths in graphene's holes (1.2% off on average; 4 are EXAFS fits of N-doped carbon powders) and on adatoms' sites and magnetism (5 of 6 right, but not Co's site).", "known_errors": "The search can miss a lower path or minimum. A second one, with other random starts and twice the effort, moved 5 of 58 random cases' barriers by over 0.1 eV: one down by 0.4 eV (53%), and four up by 8 to 14%. Another learned potential led DFT to a barrier over 0.1 eV lower in 2 of 27 (by 4 to 5%), and to such a deeper minimum in 1 of 28 (by 7% of its binding). Cells about twice as large moved 10 barriers by 0.05 eV on average (1.5% of their mean, but 45% of the smallest), and their binding energies by up to 7%, though the cases that depend most on the k-mesh weren't among them. In 4 cases VASP, on the same structures, differed by up to 0.02 eV in the barrier (at most 8%) and up to 0.13 eV in the binding energy (29% of that one).", "definitions": "A minimum counts if the guest has pulled none of the sheet's atoms from its place and lies within 3.2 Å of the defect's axis, or else only where no other was found. A landing is the lowest such one that an atom dropped from that side relaxed into, which can lie within the sheet, or at which the proposed paths stopped at over 2.1 Å from the middle on that side, if the way from there has the same top. A barrier is the path's top over that landing, so it leaves out the energy to get away again afterwards. The binding energy is the free atom's and the empty sheet's, less that of the deepest minimum that counts, which needn't lie on the path. A height is over the sheet's middle plane, as that lies about the atom. The solid metal is antiferromagnetic bcc Cr.", "empty_sheet": {"cell": "W26S54", "unstrained_lattice_constant_A": 3.17, "faces_are_alike": true, "widest_straight_channel_radius_to_the_nuclei_A": 1.91, "cell_moment_muB": {"r²SCAN+rVV10": 0.0, "HSE06+rVV10": 0.0, "rev-vdW-DF2": 0.0, "RPBE": 0.0}, "highest_filled_and_lowest_empty_level_from_the_upper_vacuum_eV": {"r²SCAN+rVV10": [-5.85, -5.22], "HSE06+rVV10": [-6.18, -5.13]}, "about": "This is the lowest form that was found from starts near the plain cut. One whose atoms have hopped to other sites could be lower.", "largest_move_as_the_opening_relaxed_A": 0.09}, "free_atom_moment_muB": {"r²SCAN+rVV10": 6.0, "HSE06+rVV10": 6.0, "rev-vdW-DF2": 6.0, "RPBE": 6.0}, "outcome": "From above the atom relaxes as far as it does from below, so no barrier was found on the way in. What holds it back is the depth of its minimum. In r²SCAN+rVV10 the opening holds the atom 8.7 eV more tightly than the perfect sheet does, so getting away costs more than passing.", "energies": {"barrier_from_above_eV": {"r²SCAN+rVV10": 0.0}, "binding_energy_eV": {"r²SCAN+rVV10": 9.72, "HSE06+rVV10": 9.27, "rev-vdW-DF2": 10.37, "RPBE": 9.39}, "deepest_minimum_over_the_solid_metal_eV": {"r²SCAN+rVV10": -5.97}, "deepest_minimum_over_an_adatom_on_the_perfect_sheet_eV": {"r²SCAN+rVV10": -8.68, "HSE06+rVV10": -8.44, "rev-vdW-DF2": -9.29, "RPBE": -8.85}}, "agreement": {"binding_energy": "The 4 functionals span 1.10 eV (11% of r²SCAN+rVV10's value), and agree on the sign."}, "landing_from_above": {"height_A": 0.0, "nearest_neighbours_A": {"S": [2.33, 2.33, 2.33, 2.33, 2.33, 2.33], "W": [3.16, 3.16, 3.16, 3.16, 3.16, 3.16]}, "guest_hirshfeld_moment_muB": 0.47, "guest_bader_charge_e": 1.19, "largest_move_of_a_sheet_atom_A": 0.16, "cell_moment_muB": {"r²SCAN+rVV10": 0.0, "HSE06+rVV10": 0.0, "rev-vdW-DF2": 0.0, "RPBE": 0.0}, "highest_filled_and_lowest_empty_level_from_the_upper_vacuum_eV": {"r²SCAN+rVV10": [-5.94, -4.47], "HSE06+rVV10": [-6.14, -4.49]}}, "structures": {"about": "Cartesian positions in Å, from r²SCAN+rVV10, of the guest and of 24 of the sheet's atoms about its way.", "cell": [[14.265, 8.236, 0.0], [-14.265, 8.236, 0.0], [0.0, 0.0, 17.0]], "empty": ["W 3.18 -0.07 0.00", "S 4.80 -0.94 -1.56", "S -3.12 1.80 1.54", "S -3.12 1.80 -1.54", "S 1.66 -0.96 1.56", "S 1.66 -0.96 -1.56", "W -1.53 2.79 0.00", "S 0.00 1.92 1.56", "S 0.00 1.91 -1.56", "S -1.59 4.62 -1.56", "W 1.53 2.79 0.00", "S 3.12 1.80 1.54", "S 3.12 1.80 -1.54", "S 1.59 4.62 -1.56", "W -1.65 -2.72 0.00", "S 0.00 -3.61 1.54", "S 0.00 -3.61 -1.54", "W 1.65 -2.72 0.00", "S 3.21 -3.69 1.56", "S 3.21 -3.69 -1.56", "S -3.21 -3.69 1.56", "W -3.18 -0.07 0.00", "S -1.66 -0.96 1.56", "S -1.66 -0.96 -1.56"], "landing_from_above": ["Cr 0.00 0.00 0.00", "W 3.16 0.00 0.00", "S 4.75 -0.92 -1.56", "S -3.16 1.83 1.56", "S -3.16 1.83 -1.56", "S 1.53 -0.88 1.52", "S 1.53 -0.88 -1.52", "W -1.58 2.74 0.00", "S 0.00 1.76 1.52", "S 0.00 1.76 -1.52", "S -1.58 4.57 -1.56", "W 1.58 2.74 0.00", "S 3.16 1.83 1.56", "S 3.16 1.83 -1.56", "S 1.58 4.57 -1.56", "W -1.58 -2.74 0.00", "S 0.00 -3.65 1.56", "S 0.00 -3.65 -1.56", "W 1.58 -2.74 0.00", "S 3.17 -3.65 1.56", "S 3.17 -3.65 -1.56", "S -3.17 -3.65 1.56", "W -3.16 0.00 0.00", "S -1.53 -0.88 1.52", "S -1.53 -0.88 -1.52"]}, "run_times": ["relaxation with r²SCAN+rVV10 in our DFT code (3 atoms): 5 s on 8 vCPUs (AMD EPYC).", "starting structures, relaxed by the learned potential PET-MAD-S 1.6 (80 atoms): 46 s on 4 vCPUs (AMD EPYC).", "r²SCAN+rVV10 relaxations in our DFT code, with searches for lower electronic states, 25 runs (80 to 81 atoms): 65 to 544 s each on 16 vCPUs (AMD EPYC).", "a search for resting places and paths, by the learned potential PET-MAD-S 1.6 (81 atoms): 118 s on 8 vCPUs (Intel Xeon).", "single points in our DFT code, with searches for lower electronic states, by r²SCAN+rVV10, rev-vdW-DF2, RPBE, 3 runs (1 to 81 atoms): 35 to 709 s each on 16 vCPUs (AMD EPYC).", "HSE06+rVV10 single point in our DFT code, started from r²SCAN+rVV10's, with searches for lower electronic states, 3 runs (1 to 81 atoms): 17 to 37 s each on one H200.", "r²SCAN+rVV10 relaxation of the solid metal in our DFT code (2 atoms): 10 s on 8 vCPUs (AMD EPYC)."]}